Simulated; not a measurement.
{"formula": "AlAs", "space_group": "F-43m", "property": "band gap's change with temperature", "method": {"name": "the non-adiabatic theory of Allen, Heine and Cardona, with r²SCAN's electrons and harmonic phonons from displaced atoms in a supercell, and a learned potential's thermal expansion", "program": "VASP 6.6.1, with our DFT code for the Born charges, the electronic permittivity and the expansion's effect on the gap; UPET 0.3.1 for the learned potentials; phonopy 4.13.0 to test the phonons; and our own scripts for the force constants, the longest polar waves, Fröhlich's estimate and the expansion", "known_error": "In our tests on tetrahedral group IV, III–V and II–VI semiconductors, 12 slopes near 300 K were typically 12% off measurement, mostly too gentle, and 15 zero-point shifts 40% off (most against the values in Miglio et al., arXiv:2011.12765), mostly too large in size, but other crystals may err far more: in LiH the method missed nearly all of the gap's measured fall from 0 to 300 K."}, "notes": ["Each shift, and each change of the cell, is from the static crystal, whose atoms are at rest. A band edge's shift is positive upward in energy. The edges' wave vectors are the ground state's, and a real or warm crystal may order its valleys otherwise. Excitons, spin–orbit coupling and the phonons' anharmonicity are left out.", "The thermal expansion is by the quasi-harmonic approximation to first order, in the learned potential PET-OMAD, on a structure that the potential relaxed and DFT didn't. Its strains are put on the cell that is given, and DFT gives their effect on the gap.", "Such potentials' expansions are typically 10 to 20% off measurement, and sometimes far more.", "The phonons were calculated in one supercell, of 54 atoms and with one wave vector for its electrons, and interpolated to a mesh of 28×28×28, with a correction for longer polar waves.", "The interpolation has the atoms' dipoles but not their quadrupoles, which overstates the piezoelectric coupling to sound, and can steepen the gap's fall by a few hundredths of a meV/K.", "Fröhlich's binding, αħω, is what the field of the polar phonons alone would give a carrier at its band edge, and is only for comparison. Its mass is the square of the mean of √m over directions and over the edge's bands, a polar phonon's energy from the edge.", "The gap at 300 K is the ground state's gap plus the shift, so it has that gap's error.", "The remaining notes are on the crystal's structure and ground state.", "The gap in r²SCAN is typically 20 to 30% too narrow, by our tests."], "values": {"slope_at_300_K_meV_per_K": -0.37, "zero_point_shift_meV": -74, "shift_at_300_K_meV": -148, "change_from_0_to_300_K_meV": -74, "band_gap_at_300_K_in_r²SCAN_eV": 1.66, "by_vibrations_at_a_fixed_lattice": {"slope_at_300_K_meV_per_K": -0.38, "zero_point_shift_meV": -81, "shift_at_300_K_meV": -156}, "by_thermal_expansion": {"slope_at_300_K_meV_per_K": 0.02, "zero_point_shift_meV": 7, "shift_at_300_K_meV": 8}, "valence_edge_at_a_fixed_lattice": {"at": "Γ", "slope_at_300_K_meV_per_K": 0.22, "zero_point_shift_meV": 44, "shift_at_300_K_meV": 90}, "conduction_edge_at_a_fixed_lattice": {"at": "X", "slope_at_300_K_meV_per_K": -0.16, "zero_point_shift_meV": -36, "shift_at_300_K_meV": -66}, "frohlich_coupling": {"hole": 0.3, "electron": 0.23}, "frohlich_binding_meV": {"hole": 15, "electron": 11}, "frohlich_mass_m_e": {"hole": 0.6, "electron": 0.34}, "mean_electronic_permittivity": 8.2, "mean_static_permittivity": 10.2, "mean_polar_phonon_meV": 50, "mean_phonon_meV": 30, "rms_displacement_along_one_axis_pm": {"Al": {"0 K": 5.2, "300 K": 9.1}, "As": {"0 K": 4.1, "300 K": 8.6}}, "volume_change_in_a_learned_potential_percent": {"0 K": 0.46, "300 K": 0.57}}, "measured": ["The measured band gap is 2.23 eV, at 4 K, taken here to be of the form with space group F-43m (quoted by Camargo-Martínez and Baquero, arXiv:1206.3780, 2012).", "A measured gap includes the effects of vibrations and of spin–orbit coupling, which usually narrow it, and an optical one is lower again by the exciton's binding. Where the gap is indirect, a value that isn't said to be direct or indirect may be the lowest direct gap.", "Measured: band gap 2.16 eV (298 K).", "Measured: band gap 2.16 eV (cubic, indirect).", "Measured: band gap 2.16 eV (approximate).", "Measured: electronic permittivity 8.16.", "Measured: electronic permittivity 8.16 (300 K).", "Measured: electronic permittivity 8.2 (zinc-blende).", "Measured: static permittivity 10.1 (zincblende, 298 K).", "Measured: static permittivity 10.1 (zincblende, 300 K)."], "structure": {"cell": {"a": 5.678}, "sites": [["Al", "4a", 0, 0, 0], ["As", "4c", 0.25, 0.25, 0.25]], "relaxed_in": "r²SCAN", "starting_structure": "a measured one from the Crystallography Open Database"}, "ground_state": {"method": "r²SCAN", "program": "our DFT code", "energy_above_hull_meV_per_atom": 0, "band_gap_eV": 1.81, "magnetic_order": "none"}, "notes_on_the_results": {"notes": ["A second learned potential, PET-MAD, gives its own expansion, likewise of a structure that it relaxed, which moves the gap by +7 meV at 0 K and +10 meV at 300 K, with a slope of +0.021 meV/K.", "Halving that mesh moves the shifts at 0 and 300 K by 3 and 0 meV, and the slope by 0.01 meV/K.", "In VASP's runs for the vibrations, the gap between the wave vectors of the ground state's edges is 1.81 eV before any shift."]}, "run_times": {"this_property": ["Our DFT code, r²SCAN single point, 8 runs (2 atoms): from 1 s (7×7×7 k-mesh) to 8 s (9×9×9 k-mesh) on 4 vCPUs (Intel Xeon), summing to 50 s.", "Our DFT code, r²SCAN DFPT permittivity and Born charges with their ground state (2 atoms, 7×7×7 k-mesh, 8×8×8 k-mesh for the field's response in a reduced basis): 14 s on 4 vCPUs (Intel Xeon).", "The learned potential PET-OMAD, relaxation, and quasi-harmonic phonons in supercells (2-atom unit cell): 17 s on 4 vCPUs (AMD EPYC).", "Our DFT code, r²SCAN single point with band energies, 7 runs (2 atoms, 6×6×6 k-mesh, bands at 33 k-points): 2 to 4 s each on 4 vCPUs (Intel Xeon), summing to 17 s.", "The learned potential PET-MAD, relaxation, and quasi-harmonic phonons in supercells (2-atom unit cell): 24 s on 4 vCPUs (AMD EPYC)."]}}